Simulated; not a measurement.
{"material": "amorphous Ni₆₀Nb₃₁Mo₉", "nominal_atomic_percent": {"Mo": 9.0, "Nb": 31.0, "Ni": 60.0}, "how_its_cells_were_made": "The learned potential PET-MAD-S 1.6 cooled 6 melts of about 100 atoms (starting temperature 1800 to 2300 K) at 14 to 18 K/ps, with its pressure corrected to DFT's, to 45% of their starting temperature, and then to 300 K in a few ps. VASP, in r²SCAN at one k-point, without spin, then relaxed each glass's atoms and volume at 0 K. So fast a quench leaves more disorder than a real glass has, and the composition may really crystallise or unmix.", "cell": "Number 4 of 6. One cell's values scatter about the glass's.", "atoms_in_the_cell": {"Mo": 9, "Nb": 32, "Ni": 61}, "structure": {"method": "A learned potential's quench, relaxed in r²SCAN by VASP.", "cubic_cell_side_angstrom": 11.094, "positions_angstrom": {"Mo": [[0.25, 0.15, 4.53], [3.06, 4.73, 7.01], [2.18, 8.49, 10.28], [8.98, 4.44, 4.49], [5.78, 7.51, 4.49], [8.36, 7.13, 3.62], [2.5, 10.69, 3.32], [7.48, 8.5, 6.0], [3.62, 1.42, 1.65]], "Nb": [[2.74, 9.4, 7.97], [7.51, 4.41, 7.98], [5.24, 1.03, 3.66], [8.38, 5.83, 1.1], [8.51, 0.99, 4.4], [9.45, 2.5, 6.4], [4.16, 10.51, 10.52], [10.42, 10.16, 2.33], [6.69, 3.39, 4.75], [7.28, 9.77, 3.14], [1.65, 7.09, 5.84], [0.23, 6.28, 0.31], [4.09, 0.39, 6.2], [5.64, 6.65, 7.48], [4.48, 9.43, 2.18], [0.89, 0.62, 7.1], [6.2, 3.33, 1.49], [3.48, 2.73, 9.62], [0.14, 7.49, 8.4], [4.2, 6.06, 2.71], [7.5, 11.07, 7.69], [6.57, 8.83, 0.06], [3.93, 5.7, 9.84], [1.75, 3.87, 2.21], [10.43, 3.49, 0.28], [0.8, 4.85, 8.67], [9.92, 7.13, 5.65], [2.18, 2.17, 4.58], [10.83, 0.56, 10.78], [9.02, 7.82, 10.01], [0.42, 4.65, 4.99], [1.84, 8.31, 1.76]], "Ni": [[5.11, 3.6, 7.68], [7.06, 2.17, 8.87], [8.39, 6.8, 7.77], [2.85, 2.18, 7.39], [9.92, 4.99, 7.13], [6.41, 7.45, 2.05], [5.5, 1.83, 10.76], [10.92, 9.02, 0.12], [3.09, 7.99, 3.95], [4.62, 9.67, 4.66], [9.63, 10.99, 6.38], [8.58, 3.5, 2.23], [0.77, 2.38, 9.15], [9.46, 3.11, 8.98], [8.36, 1.72, 10.89], [8.89, 10.23, 9.83], [3.91, 3.92, 0.79], [4.72, 8.17, 9.27], [5.91, 0.07, 1.24], [0.22, 9.95, 8.89], [6.86, 6.3, 9.73], [7.36, 5.85, 5.71], [5.81, 5.65, 0.68], [7.91, 4.02, 10.64], [4.85, 0.83, 8.5], [6.57, 10.75, 5.43], [9.29, 9.06, 7.67], [6.37, 1.85, 6.54], [4.31, 7.71, 0.49], [0.77, 3.15, 6.84], [5.7, 4.07, 9.93], [9.5, 9.44, 4.59], [9.75, 1.45, 1.82], [10.51, 4.96, 2.49], [9.8, 0.89, 8.52], [1.85, 10.63, 0.75], [10.69, 2.66, 3.68], [8.74, 8.44, 1.35], [4.3, 3.46, 3.2], [8.32, 10.74, 0.92], [7.45, 1.41, 2.29], [1.76, 1.96, 0.18], [1.45, 6.26, 3.18], [1.77, 4.21, 10.74], [4.29, 2.95, 5.54], [5.02, 5.26, 5.34], [2.74, 6.9, 8.14], [7.04, 8.71, 8.68], [1.0, 1.32, 2.29], [0.23, 9.24, 6.46], [5.33, 9.55, 7.25], [3.92, 7.78, 6.18], [9.54, 5.48, 9.58], [6.64, 11.03, 9.99], [2.32, 9.75, 5.58], [2.84, 4.82, 4.53], [10.55, 7.43, 2.41], [2.19, 0.39, 9.4], [6.64, 5.26, 3.16], [0.68, 8.7, 4.06], [2.6, 6.05, 0.81]]}}, "density": {"method": "The volume that VASP's r²SCAN gave after the learned potential's quench.", "known_error": "Against 31 measured amorphous metals it was 3% high on average, and its root-mean-square error in a change was 9%.", "g_per_cm3": 9.02}, "resistivity": {"method": "Calculated by the Kubo–Greenwood formula, in r²SCAN without spin, by our plane-wave PAW DFT code, at 500 eV on a shifted 3×3×3 mesh. The formula's delta function is broadened to a half-width of 0.1 eV at 1/e of its height. The conductivity is averaged over the axes. The structure is VASP's relaxed one, with no thermal motion, so the temperature enters only by the Fermi function. Spin–orbit coupling, localisation beyond the cell, and a real sample's impurities, voids and surfaces are left out.", "known_error": "It narrowly missed our bar on 93 measured amorphous metals with under 40% of Mn, Fe and Co. It was about 10% low on average, and the root-mean-square error of the logarithm was 26% (32% among films), against 53% for one constant. By a split made afterwards, the 71 that are based on transition metals give 21% against 28%, with 83% of clearly different pairs in the right order, where our bar is 85%. All ten that measure over 300 µΩ cm came out at 0.4 to 0.7 of that. Only one of the 93 held nitrogen, and none was a boride or phosphide of an early transition metal.", "cautions": ["Some of these results are doubtful; see the notes after them."], "at_300_k_microohm_cm": 149.0, "at_other_broadenings_microohm_cm": {"0.05 eV": 147.0, "0.2 eV": 144.0, "0.4 eV": 137.0}, "notes_on_the_results": {"cautions": ["In this cell, the program found no broadening at which the conductivity is level at 300 K.", "Among the checked alloys that were calculated at 100 to 200 µΩ cm, one constant did as well as this method (22%), so a small difference from another such alloy may not be real."]}}, "density_of_states": {"method": "Our sums over the same levels, in r²SCAN without spin, by our plane-wave PAW DFT code, each broadened by exp(−x²/s²) with s = 0.15 eV, and counting both spins.", "known_error": "It wasn't checked against measurements. A measured Sommerfeld coefficient is larger than the bare one, by the electrons' coupling to vibrations and spins.", "at_the_fermi_level_per_ev_and_atom": 0.84}, "run_times": ["r²SCAN ground state and Kubo–Greenwood sums in our DFT code (102 atoms): 305 s on 16 vCPUs (AMD EPYC)."]}